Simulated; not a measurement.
{"formula": "Hf4GaC2As", "space_group": "P-6m2", "property": "plasma frequency and Fermi velocity", "method": {"name": "r²SCAN", "program": "The DFT code and BoltzTraP2 26.3.1", "known_error": "In our tests on 28 metals, its plasma frequencies missed the measured ones by 13% in the median and were mostly too high, most of all in the magnets Fe and FeSn, at 1.7 and 2.6 times the measured."}, "notes": ["BoltzTraP2 interpolated the bands from 132 irreducible k-points. The sums over the Fermi surface are at 300 K, without spin–orbit coupling. The plasma frequency is Drude's, unscreened. All electrons are taken to have one mean free path λ, which isn't calculated. Correlations that make electrons heavier are left out."], "values": {"plasma_frequency_eV": 4.34, "rms_fermi_velocity_1e5_m_per_s": 5.49, "resistivity_times_mean_free_path_1e-16_ohm_m2": 15.0, "lowest_plasma_frequency_eV": 2.25, "highest_plasma_frequency_eV": 5.07, "resistivity_times_mean_free_path_along_best_axis_1e-16_ohm_m2": 11.0, "resistivity_times_mean_free_path_along_worst_axis_1e-16_ohm_m2": 51.8}, "structure": {"cell": {"a": 3.356, "c": 13.137}, "sites": [["Hf", "2g", 0, 0, 0.355], ["Hf", "2h", "1/3", "2/3", 0.1665], ["Ga", "1a", 0, 0, 0], ["C", "2i", "2/3", "1/3", 0.2604], ["As", "1d", "1/3", "2/3", 0.5]], "relaxed_in": "r²SCAN", "starting_structure": "a calculated one from the Open Quantum Materials Database"}, "ground_state": {"method": "r²SCAN", "program": "dft", "energy_above_hull_meV_per_atom": 47, "magnetic_order": "none"}, "notes_on_the_results": {"notes": ["The plasma frequency is 5.07 eV in the ab plane and 2.25 along c, with a root mean square of 4.34. On their own k-mesh, these sums have 0.38 states per eV and atom at the Fermi level.", "The resistivity times λ is 11.0 × 10⁻¹⁶ Ω m² in the ab plane and 51.8 along c, with a harmonic mean of 15.0."]}, "run_times": {"this_property": ["r²SCAN single point with band energies, 2 runs (8 atoms, 432 k-points): 22 s (bands at 72 k-points) and 32 s (bands at 132 k-points) on 4 vCPUs (AMD EPYC).", "r²SCAN single point with band energies (8 atoms, 432 k-points, bands at 320 k-points): 19 s on 16 vCPUs (AMD EPYC).", "BoltzTraP2, band interpolation and Boltzmann transport, 2 runs (8 atoms): 5 s (5 bands, 72 irreducible k-points) and 5 s (6 bands, 132 irreducible k-points) on 4 vCPUs (AMD EPYC).", "Together these used 9.3 vCPU-minutes."]}}